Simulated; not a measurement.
{"formula": "MgCo2RuC", "space_group": "P4/mmm", "property": "magnetic ground state among collinear orders", "method": {"name": "r²SCAN", "program": "dft", "known_error": "On metals of V to Ni other than oxides and halides in our tests, it told rightly whether a magnet has a net moment or is an antiferromagnet in 82 of 96, made strong magnets' net moments 14% too large on average, and gave moments to 13 of 22 that have no magnetic order. Its competing phases and elements may have used any of our builds. Put on one zero, their energies agreed within 0.13 meV per atom in nine of ten, but about one magnetic run in fifty ended in another state."}, "notes": ["The moments are spins alone, and a site's is that within a sphere whose radius is about 0.4 of its atom's shortest bond.", "r²SCAN puts the magnetic metals Cr, Fe and Co too low in energy beside many of their compounds, so one that has been made can seem unstable, most of all where that element is among its competing phases.", "Plain r²SCAN's moments in the antiferromagnetic metals that we tested were about right where the measured ones are large, but 1 to 2 μB too high where those are about 2 μB or less. Plain r²SCAN also gives moments, small or large, to many metals that have no magnetic order."], "caution": "Some of these results are doubtful; see the notes after them.", "structure": {"cell": {"a": 3.818, "c": 3.997}, "sites": [["Mg", "1a", 0, 0, 0], ["Co", "2e", 0, 0.5, 0.5], ["Ru", "1c", 0.5, 0.5, 0], ["C", "1d", 0.5, 0.5, 0.5]], "relaxed_in": "r²SCAN", "starting_structure": "a calculated one from the Alexandria database"}, "values": {"magnetic_order": "antiferromagnetic", "kind_of_order_is_decided_in_this_method": true, "net_moment_μB_per_formula_unit": 0.0, "site_moments_μB": {"Co": [1.31, -1.31]}, "list_of_orders": [{"order": "the ground state's order (spins opposed in none of the Co–Co pairs at 2.69 Å, none of the other Co–Co pairs at 3.81 Å and all of the Co–Co pairs at 3.99 Å)", "energy_meV_per_magnetic_atom": -27}, {"order": "parallel spins", "energy_meV_per_magnetic_atom": 0}, {"order": "spins opposed in all of the Co–Co pairs at 2.69 Å, none of the other Co–Co pairs at 3.81 Å and all of the Co–Co pairs at 3.99 Å", "energy_meV_per_magnetic_atom": 18.9}]}, "ground_state": {"method": "r²SCAN", "program": "dft", "energy_above_hull_meV_per_atom": 79}, "notes_on_the_results": {"notes": ["By their coarse meshes of k-points, the list's energies can be several meV off.", "Spins are parallel out to 3.82 Å, and opposed in all of the Co–Co pairs at 4.00 Å and in all at 4.82 Å. The spins form alternating (001) layers, 4.0 Å apart.", "This is the lowest state found from nine collinear starts. The list's distances and energies, per Co, are from rougher runs with fewer k-points, on the structure relaxed from parallel spins. With the two compared states relaxed and with the full k-points, this state lies 26 meV per Co below parallel spins. The list leaves out further states, from +27 up."]}}